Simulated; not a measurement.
{"formula": "Ca8Pd2Ag", "space_group": "Cm", "property": "relaxed structure and formation energy", "method": {"name": "r²SCAN", "program": "dft", "known_error": "On alloys and other crystals with few anions or none in our tests, it missed measured formation enthalpies by 0.05 eV per atom and volumes by 1.5% on average. Its competing phases and elements may have used any of our builds. Put on one zero, their energies agreed within 0.13 meV per atom in nine of ten, but about one magnetic run in fifty ended in another state."}, "notes": ["The hull is built from a list of measured and predicted phases of these elements, in the same method. Most of those were relaxed by a learned potential and then loosely by DFT, which in a few left the potential's cell as it was.", "In our tests the cohesive energies of 22 transition metals missed by 0.4 eV per atom on average, and a compound carries its elements' errors in proportion.", "The states at the Fermi level are averaged over about 0.1 eV.", "A label such as Ca1 counts that element's sites, in the structure's order.", "The formation energy is relative to fcc Ca, fcc Pd (ferromagnetic in r²SCAN, unlike the real metal; the moments lower that metal by about 10 meV per Pd atom) and fcc Ag.", "Our list of phases has no other structure of this formula, so none was compared."], "caution": "Some of these results are doubtful; see the notes after them.", "structure": {"cell": {"a": 8.94, "b": 13.245, "c": 6.136, "beta": 105.91}, "sites": [["Ca", "2a", 0, 0, 0], ["Ca", "2a", 0.2589, 0, 0.6082], ["Ca", "4b", 0.1257, 0.2712, 0.7991], ["Ca", "4b", 0.3304, 0.3673, 0.3882], ["Ca", "4b", 0.4251, 0.1336, 0.2032], ["Pd", "4b", 0.1305, 0.1867, 0.3067], ["Ag", "2a", 0.6279, 0, 0.9489]], "relaxed_in": "r²SCAN", "before_relaxation": {"source": "a calculated one from the Alexandria database", "space_group": "Cm", "cell": {"a": 9.008, "b": 13.333, "c": 6.058, "beta": 105.74}, "sites": [["Ca", "2a", 0, 0, 0], ["Ca", "2a", 0.2539, 0, 0.6086], ["Ca", "4b", 0.1238, 0.2683, 0.8011], ["Ca", "4b", 0.3282, 0.3679, 0.3893], ["Ca", "4b", 0.4234, 0.1329, 0.2052], ["Pd", "4b", 0.128, 0.1868, 0.3062], ["Ag", "2a", 0.6264, 0, 0.9409]]}}, "values": {"formation_energy_eV_per_atom": -0.302, "energy_above_hull_meV_per_atom": 71, "cohesive_energy_eV_per_atom": 2.82, "band_gap_eV": 0.0, "states_at_fermi_level_per_eV_per_atom": 0.68, "unenhanced_sommerfeld_coefficient_mJ_per_K2_per_mol_of_atoms": 1.6, "density_g_per_cm3": 3.05, "volume_Å3_per_atom": 31.76, "magnetic_order": "none", "dimensions_of_bonding": 3, "is_polar": true, "nearest_neighbours_Å": {"Ca–Pd": 2.95, "Ca–Ag": 3.17}, "neighbours": {"Ca1 and Ca2": "2 Pd at 3.11 to 3.13 Å, 1 Ag at 3.25 to 3.39 Å and 10 Ca at 3.61 to 4.09 Å", "Ca3": "1 Ag at 3.17 Å, 2 Pd at 3.23 and 3.30 Å and 8 Ca at 3.61 to 4.06 Å", "Ca4 and Ca5": "2 Pd at 2.95 to 2.97 Å, 1 Ag at 3.23 to 3.31 Å and 9 Ca at 3.48 to 4.09 Å", "Pd": "8 Ca at 2.95 to 3.30 Å [square antiprism]", "Ag": "8 Ca at 3.17 to 3.39 Å"}, "lowest_mixture_of_other_formulas": [{"formula": "Ca5Pd2", "space_group": "C2/c", "share_of_atoms": 0.636, "formation_energy_eV_per_atom": -0.484, "structure_is_from": "the Materials Project"}, {"formula": "Ca3Ag", "space_group": "Pnma", "share_of_atoms": 0.364, "formation_energy_eV_per_atom": -0.178, "structure_is_by_analogy": true}], "energy_above_that_mixture_meV_per_atom": 71}, "notes_on_the_results": {"notes": ["DFT reaches this structure both by itself and after a learned potential has taken the relaxation's first steps. No distortion of lower symmetry was looked for, except any that an order of spins or orbitals brings, so the crystal may be unstable against one.", "In a separate calculation of its elastic constants at 0 K, a strain lowered the structure's energy, so it came out mechanically unstable. These values are for it undistorted.", "No lower state came from starting with parallel or opposed spins."]}, "run_times": {"relaxation_and_ground_state": ["The learned potential PET-MAD, first guess at the structure, which DFT may not use (11 atoms): 7 s on 4 vCPUs (AMD EPYC).", "r²SCAN single point, 3 runs (11 atoms): from 33 s (96 k-points, light settings) to 2.4 min (30 k-points, spin-polarised) on 4 vCPUs (Intel Xeon), summing to 5.0 min.", "r²SCAN single point, 12 runs (11 atoms): from 26 s to 61 s (both of those: 96 k-points, spin-polarised, light settings) on 16 vCPUs, summing to 8.2 min.", "r²SCAN relaxation, 2 runs (11 atoms): 15 s (135 k-points, 5 steps) and 15 s (54 k-points, 3 steps) on 16 vCPUs.", "r²SCAN single point with band energies (11 atoms, 150 k-points, bands at 219 k-points): 50 s on 16 vCPUs (Intel Xeon).", "Together these used 2.9 vCPU-hours."]}}